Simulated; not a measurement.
{"formula": "Sr3YIrO6", "space_group": "R-3c", "property": "spin–orbit splittings at the band edges", "method": {"name": "r²SCAN with spin–orbit coupling", "program": "dft", "known_error": "In our tests on 11 semiconductors with no atom heavier than tellurium, r²SCAN's split-off energies were typically 5% under the measured ones (in Carrier and Wei, arXiv:cond-mat/0403409), while its gaps are usually too narrow, and its spin splittings have had only one test against measurement (Sakano et al., arXiv:1205.3005)."}, "notes": ["The bands, and so the gap, were made self-consistent with spin–orbit coupling, with no atom moved.", "The crystal has an inversion, which with time reversal keeps every level twofold, so no band's spins are split.", "Coordinates of k are in the reciprocal axes of the conventional cell.", "The remaining notes are on the crystal's structure and ground state.", "In our tests on compounds of Rh, Ir, Pd, Pt or Au with oxygen or a halogen, the gap in r²SCAN was typically 30 to 50% narrower than HSE06's, which may itself be too wide.", "With spin–orbit coupling a gap in r²SCAN is usually too narrow, so it needn't be nearer the real one than the gap without."], "structure": {"cell": {"a": 9.774, "c": 11.408}, "sites": [["Sr", "18e", 0.369, 0, 0.25], ["Y", "6a", 0, 0, 0.25], ["Ir", "6b", 0, 0, 0], ["O", "36f", 0.0224, 0.1793, 0.3869]], "relaxed_in": "r²SCAN", "starting_structure": "a guess, made by putting other elements into another crystal's structure, and relaxing or resizing it with learned potentials"}, "values": {"r²SCAN_gap_without_the_coupling_eV": 2.8, "r²SCAN_gap_with_the_coupling_eV": 2.64, "valence_top_at": "near k = (0.25, 0.75, 0.25)", "conduction_bottom_at": "near k = (0.21, 0.1, 0.01)", "valence_spin_splitting_meV": 0, "valence_spin_splitting_coefficient_α_eV_Å": 0, "conduction_spin_splitting_meV": 0, "conduction_spin_splitting_coefficient_α_eV_Å": 0}, "ground_state": {"method": "r²SCAN", "program": "dft", "energy_above_hull_meV_per_atom": 0, "magnetic_order": "none"}, "notes_on_the_results": {"notes": ["Without the coupling, the valence edge at the zone-boundary point k = (0.5, 0.5, 0) has three levels within 229 meV. With it, the second pair of levels there lies 122 meV lower than the first, and the third 512 meV lower. The closest fit to one threefold level has a split-off energy of 420 meV. That doesn't count as a value, since without the coupling another level lies only 136 meV beyond them, and may be among those pairs.", "Without the coupling, the conduction edge isn't a threefold level that lies clear of the other bands, so it gets no split-off energy."]}, "run_times": {"this_property": ["r²SCAN+SOC single point with band energies (22 atoms, 32 k-points, with a search for the band edges over many further k-points): 16 s on 16 vCPUs (AMD EPYC)."]}}